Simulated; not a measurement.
{"formula": "Ca2ScPt4Al3", "space_group": "P-4m2", "property": "relaxed structure and formation energy", "method": {"name": "r²SCAN", "program": "our DFT code", "known_error": "On alloys and other crystals with few anions or none in our tests, it missed measured formation enthalpies by 0.05 eV per atom and volumes by 1.5% on average. Its competing phases and elements may have used any of our builds. Put on one zero, their energies agreed within 0.13 meV per atom in nine of ten, but about one magnetic run in fifty ended in another state."}, "notes": ["A learned potential took the relaxation's first steps, and DFT finished it. No distortion of lower symmetry was looked for, except any that an order of spins or orbitals brings, so the crystal may be unstable against one.", "The values with spin–orbit coupling rest on a further run, with no atom moved. All the others leave it out. In our tests on six compounds, our DFT code and VASP differed by 0.01 eV per atom on average in the coupling's effect on the formation energy.", "The hull is built from a list of measured and predicted phases of these elements, in the same method. Most of those were relaxed by a learned potential and then loosely by DFT, which in a few left the potential's cell as it was.", "In our tests the cohesive energies of 22 transition metals missed by 0.4 eV per atom on average, and a compound carries its elements' errors in proportion.", "The states at the Fermi level are averaged over about 0.1 eV.", "A label such as Pt1 counts that element's sites, in the structure's order.", "The formation energy is relative to fcc Ca, hcp Sc (ferromagnetic in r²SCAN, unlike the real metal; the moments lower that metal by about 40 meV per Sc atom), fcc Pt and fcc Al.", "Our list of phases has no other structure of this formula, so none was compared."], "structure": {"cell": {"a": 4.254, "c": 10.748}, "sites": [["Ca", "2g", 0, 0.5, 0.2646], ["Sc", "1a", 0, 0, 0], ["Pt", "1c", 0.5, 0.5, 0.5], ["Pt", "1d", 0, 0, 0.5], ["Pt", "2g", 0, 0.5, 0.8545], ["Al", "1b", 0.5, 0.5, 0], ["Al", "2g", 0, 0.5, 0.622]], "relaxed_in": "r²SCAN", "before_relaxation": {"source": "a calculated one from the Alexandria database", "space_group": "P-4m2", "cell": {"a": 4.323, "c": 10.634}, "sites": [["Ca", "2g", 0, 0.5, 0.2672], ["Sc", "1a", 0, 0, 0], ["Pt", "1c", 0.5, 0.5, 0.5], ["Pt", "1d", 0, 0, 0.5], ["Pt", "2g", 0, 0.5, 0.8554], ["Al", "1b", 0.5, 0.5, 0], ["Al", "2g", 0, 0.5, 0.6202]]}}, "values": {"formation_energy_eV_per_atom": -1.094, "energy_above_hull_meV_per_atom": 54, "cohesive_energy_eV_per_atom": 5.26, "band_gap_eV": 0.0, "states_at_fermi_level_per_eV_per_atom": 0.55, "unenhanced_sommerfeld_coefficient_mJ_per_K2_per_mol_of_atoms": 1.29, "density_g_per_cm3": 8.42, "volume_Å3_per_atom": 19.45, "magnetic_order": "none", "formation_energy_with_spin_orbit_eV_per_atom": -1.074, "band_gap_with_spin_orbit_eV": 0.0, "states_at_fermi_level_with_spin_orbit_per_eV_per_atom": 0.55, "dimensions_of_bonding": 3, "is_polar": false, "nearest_neighbours_Å": {"Pt–Al": 2.5, "Sc–Pt": 2.64, "Ca–Al": 3.25}, "neighbours": {"Ca": "6 Al (4 at 3.25 and 2 at 3.55 Å), 8 Pt (4 at 3.27 and 4 at 3.31 Å) and 2 Sc at 3.55 Å", "Sc": "4 Pt at 2.64 Å, 4 Al at 3.01 Å and 4 Ca at 3.55 Å [distorted cuboctahedron]", "Pt1 and Pt2": "4 Al at 2.50 Å, 4 Pt at 3.01 Å and 4 Ca at 3.31 Å [distorted cuboctahedron]", "Pt3": "3 Al (1 at 2.50 and 2 at 2.64 Å), 2 Sc at 2.64 Å and 4 Ca at 3.27 Å", "Al1": "4 Pt at 2.64 Å, 4 Sc at 3.01 Å and 4 Ca at 3.55 Å [distorted cuboctahedron]", "Al2": "5 Pt at 2.50 Å and 4 Ca at 3.25 Å"}, "shortest_distances_of_other_pairs_Å": {"Al–Al": 3.99}, "lowest_mixture_of_other_formulas": [{"formula": "Ca2Pt2Al", "space_group": "C2/c", "share_of_atoms": 0.375, "formation_energy_eV_per_atom": -1.086, "structure_is_from": "the Materials Project"}, {"formula": "CaPt2Al2", "space_group": "I4/mmm", "share_of_atoms": 0.25, "formation_energy_eV_per_atom": -1.108, "structure_is_from": "OQMD"}, {"formula": "ScPtAl", "space_group": "Pnma", "share_of_atoms": 0.225, "formation_energy_eV_per_atom": -1.232, "structure_is_by_analogy": true}, {"formula": "ScPt3Al2", "space_group": "P6_3/mmc", "share_of_atoms": 0.15, "formation_energy_eV_per_atom": -1.243, "structure_is_by_analogy": true}], "energy_above_that_mixture_meV_per_atom": 54}, "notes_on_the_results": {"notes": ["No lower state came from starting with parallel or opposed spins. The first, coarse run had moments, which died in the relaxation."]}, "run_times": {"relaxation_and_ground_state": ["The learned potential PET-MAD, first guess at the structure, which DFT may not use (10 atoms): 16 s on 4 vCPUs (AMD EPYC).", "Our DFT code, r²SCAN single point, 9 runs (10 atoms): from 11 s (192 k-points, light settings) to 26 s (192 k-points, spin-polarised, light settings) on 4 vCPUs (AMD EPYC), summing to 2.8 min.", "Our DFT code, r²SCAN single point, 3 runs (20 atoms, spin-polarised, light settings): from 18 s (96 k-points) to 37 s (128 k-points) on 16 vCPUs (AMD EPYC), summing to 75 s.", "Our DFT code, r²SCAN relaxation, 3 runs (10 atoms): from 18 s to 21 s (both of those: 196 k-points, spin-polarised, 5 steps) on 16 vCPUs (AMD EPYC), summing to 58 s.", "Our DFT code, r²SCAN single point with band energies (10 atoms, 256 k-points, bands at 130 k-points): 14 s on 16 vCPUs (AMD EPYC).", "Our DFT code, r²SCAN single point with density of states (10 atoms, 147 k-points, 1,176-point k-mesh for the density of states): 9 s on 16 vCPUs (AMD EPYC).", "Our DFT code, r²SCAN+SOC single point with density of states (10 atoms, 147 k-points, 1,176-point k-mesh for the density of states): 35 s on 16 vCPUs (AMD EPYC).", "Together these used 63 vCPU-minutes."]}}